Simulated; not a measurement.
{"formula": "La2MnCrO6", "space_group": "P2_1/c", "property": "magnetic ground state among collinear orders", "method": {"name": "r²SCAN+U (U = 1.7 eV on Mn and 1 eV on Cr)", "program": "dft", "known_error": "On oxides and halides with a U in our tests, it told rightly whether a magnet has a net moment or is an antiferromagnet in 158 of 184, missed measured ordered moments by 0.3 μB on average, and gave an order to 10 of 11 that really have none. Its competing phases and elements may have used any of our builds. Put on one zero, their energies agreed within 0.13 meV per atom in nine of ten, but about one magnetic run in fifty ended in another state."}, "notes": ["The moments are spins alone, and a site's is that within a sphere whose radius is about 0.4 of its atom's shortest bond.", "A label such as O2 counts that element's sites, in the structure's order.", "In our tests on oxides, the gap in r²SCAN with a U missed measured ones by 0.5 eV on average, and was about as often too wide as too narrow."], "caution": "Some of these results are doubtful; see the notes after them.", "structure": {"cell": {"a": 5.607, "b": 5.631, "c": 9.403, "beta": 125.93}, "sites": [["La", "4e", 0.258, 0.0329, 0.7506], ["Mn", "2a", 0, 0, 0], ["Cr", "2d", 0.5, 0, 0.5], ["O", "4e", 0.172, 0.014, 0.2436], ["O", "4e", 0.2611, 0.7111, 0.0392], ["O", "4e", 0.3271, 0.2201, 0.0384]], "relaxed_in": "r²SCAN+U (U = 1.7 eV on Mn and 1 eV on Cr)", "starting_structure": "a calculated one from the Materials Project"}, "values": {"magnetic_order": "antiferromagnetic", "kind_of_order_is_decided_in_this_method": true, "net_moment_μB_per_formula_unit": 0.0, "site_moments_μB": {"Mn": [3.26, -3.26], "Cr": [2.44, -2.44], "O2": [0.05, -0.05], "O3": [0.04, -0.04]}, "list_of_orders": [{"order": "the ground state's order (spins opposed in all of the Cr–Mn pairs at 3.81 Å, none at 3.98 Å and none of the Mn–Mn pairs at 5.61 Å)", "energy_meV_per_magnetic_atom": -14.7}, {"order": "spins opposed in all of the Cr–Mn pairs at 3.81 Å, half at 3.98 Å and none of the Mn–Mn pairs at 5.61 Å", "energy_meV_per_magnetic_atom": -11.6}, {"order": "spins opposed in all of the Cr–Mn pairs at 3.81 Å, half at 3.98 Å and all of the Mn–Mn pairs at 5.61 Å", "energy_meV_per_magnetic_atom": -11.4}, {"order": "Cr opposed to Mn (spins opposed in all of the Cr–Mn pairs at 3.81 Å, all at 3.98 Å and none of the Mn–Mn pairs at 5.61 Å)", "energy_meV_per_magnetic_atom": -8.7}, {"order": "parallel spins", "energy_meV_per_magnetic_atom": 0}]}, "ground_state": {"method": "r²SCAN+U", "program": "dft", "energy_above_hull_meV_per_atom": 26}, "notes_on_the_results": {"notes": ["By their coarse meshes of k-points, the list's energies can be several meV off.", "In a separate calculation of its elastic constants at 0 K, a strain lowered the structure's energy, so it came out mechanically unstable. These values are for it undistorted.", "Another structure of this formula, one from the Materials Project in space group P-1, lies 6 meV per atom below the crystal.", "Spins are opposed in all of the Cr–Mn pairs at 3.81 Å and in none at 3.97 Å. The spins form alternating (001) layers, 3.8 Å apart. The pairs that O bridges at over 140° are Cr–O–Mn at 3.81 Å (156°), all opposed; and Cr–O–Mn at 3.97 Å (157°), all parallel.", "This is the lowest state found from 19 collinear starts. The list's distances and energies, per Mn or Cr atom, are from rougher runs with fewer k-points, on the structure relaxed from parallel spins. With the two compared states relaxed and with the full k-points, this state lies 16.6 meV per Mn or Cr atom below parallel spins. The list leaves out further states, from −6.0 up.", "The electrons with a U may settle in several states, and this is the lowest that a search found in this cell."]}}